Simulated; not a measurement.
{"property": "XPS core-level shifts at a defect", "host": "wurtzite AlN", "formula": "AlN", "space_group": "P6_3mc", "defect": "Hf on a site of Al next to a vacancy of N", "symbol": "Hf_Al–v_N(-2)", "charge": -2, "series": ["Core-level shifts of Hf in wurtzite AlN", "Core-level shifts of the host's atoms around a guest on a site of Al next to a vacancy of N in wurtzite AlN"], "method": "Every value is calculated by DFT, and not measured, in the plane-wave PAW program VASP 6.6.1. The cell has 160 sites, on a lattice from r²SCAN in our DFT code, with one mean-value k-point, a cutoff of 410 eV and the PAW files Al_GW, Hf_sv_GW and N. The start is the lowest state of this charge in an earlier search of many sites, shapes and spins, in r²SCAN and HSE06. Its relaxation is in the meta-GGA r²SCAN, as a closed shell. That state's bonds, charges and core levels are used to choose at most three atoms, within 5.5 Å of the defect. On that structure, r²SCAN, the screened hybrid HSE06 and the GGA PBEsol give each one's binding energy as the difference of two total energies (ΔSCF), without and with a whole core hole. Its electron leaves the cell, the valence electrons relax, and the atoms and the other core electrons are held. The hole has no spin, and there is no spin–orbit coupling. Such an energy holds a constant of the PAW file, so only its shift is given, from a reference in the same supercell. Our own code aligns each cell with the perfect one by its far atoms' core levels, and takes out the potential of a charged defect's images, as Kumagai and Oba's point charges (Phys. Rev. B 89, 195205) in the crystal's calculated static permittivity. Bader charges are from critic2, with the smooth valence density summed in the whole density's basins, so they can differ from all-electron ones. The warm-ups start from neutral atoms' density, which in a charged cell draws a harmless warning from VASP's mixer (BRMIX).", "definitions": "A positive shift is to a higher binding energy. It's that between two peaks of one sample, with one Fermi level, in the limit of few defects. A defect that moves the Fermi level also moves all the peaks together, which isn't counted. A charged defect's own potential is counted, with no screening by free carriers or by a nearby defect of the other sign. The initial-state part is from the Kohn–Sham core level in the ground state, and the screening part is the rest, which is negative where the electrons screen the hole better than at the reference. The final state is the one that an SCF with a closed shell reached, and there are no satellites, widths or intensities. Few atoms lie beside a dilute defect, so a shift doesn't show that its peak could be seen. A small v is a vacancy.", "lab_check": "This method missed its lab check, whose mark was a mean miss of 25%. On 36 shifts of a host's atom with one or two known bonds changed, r²SCAN's mean miss was 0.63 eV, or 56% of the measured shifts' mean size (59% in HSE06 and 52% in PBEsol). Of the 34 that were measured at 0.3 eV or more, it gave 33 the right sign and 1 almost no shift, but it gave the smaller shift of Si–H in silicon the wrong sign. All are lines of O, C, Si, Ge or As, so no metal's line was checked, and none was measured at a lone defect in a bulk crystal. They are of the same bond at a surface, at an interface or in a film, where its strain, screening and charge differ. Our shift was too large in 13 of the 14 where our defect was charged (mostly O–H), and too small in 15 of the 22 where it was neutral. On 6 shifts between two forms of a guest, mostly in heavily doped or implanted samples, r²SCAN's mean miss was 2.55 eV (89%), with every sign right. Most of that miss is from two shifts in SiO₂ between forms of opposite charge, which it made about 2.5 times too large.", "known_error": "In our tests in r²SCAN, a cell about twice as large moved 35 shifts at 16 charged defects by a mean 0.02 eV (1.5% of their mean size) and at most 0.08, and 12 shifts at 6 neutral ones by a mean 0.04 eV (6%) and at most 0.15, at a deep defect in silicon. A cutoff of 600 eV with harder PAW files for the light elements moved 20 shifts by a mean 0.01 eV (0.7%). Like atoms' core levels in the perfect cells differ by up to 0.04 eV, and mostly by under 0.01, so a shift of under 0.1 eV means little. Searching 61 defects again, with three times the random moves, found a lower state at 7 of their 183 stable charges (4%).", "notes": ["Any electrons in the empty site are counted in its neighbours' Bader charges, and can be shared out unevenly among like atoms, so only their sum is reliable.", "In our tests on a few gas molecules, this PAW file for Hf, with its frozen core, made Hf 4f shifts from the HfO₂ molecule's line about 0.3 eV (19%) larger than all-electron ΔSCF's in PySCF.", "In our tests on a few gas molecules, the frozen core of this PAW file for Al put two Al 2p shifts a mean 0.15 eV (12%) off all-electron ΔSCF's in PySCF."], "lines": [{"line": "Hf 4f", "atom": "Hf1", "which": "the defect's own Hf", "neighbours_in_r²SCAN": "4 N at 2.13 to 2.94 Å and 3 Al at 2.70 to 2.76 Å", "Bader_charge_in_r²SCAN_e": 1.17, "against": "the line of Hf_Al(+1) in the same crystal", "shift_eV": {"r²SCAN": -3.69, "HSE06": -3.75, "PBEsol": -3.33}, "agreement_between_methods": "The three methods agree on the sign. They span 0.42 eV, or 12% of their mean size.", "parts_in_r²SCAN_eV": {"initial_state": -3.06, "screening": -0.63}, "alignment_and_images_included_in_r²SCAN_eV": -1.26, "reference_sites_in_r²SCAN": [{"neighbours": "5 N at 2.02 to 2.92 Å", "Bader_charge_e": 2.23}]}, {"line": "N 1s", "atom": "N7", "which": "the N whose bonds the defect changes most, or one of several such, which is on or near a site of its own, 2.2 Å from the nearest part of the defect", "neighbours_in_r²SCAN": "3 Al at 1.85 to 1.89 Å and 1 Hf at 2.18 Å", "Bader_charge_in_r²SCAN_e": -2.28, "against": "the line of N in the perfect crystal", "shift_eV": {"r²SCAN": -1.31, "HSE06": -1.3, "PBEsol": -1.2}, "agreement_between_methods": "The three methods agree on the sign. They span 0.11 eV, or 9% of their mean size.", "parts_in_r²SCAN_eV": {"initial_state": -1.04, "screening": -0.27}, "alignment_and_images_included_in_r²SCAN_eV": -0.75, "reference_sites_in_r²SCAN": [{"neighbours": "4 Al at 1.89 to 1.90 Å", "Bader_charge_e": -2.4}]}, {"line": "Al 2p", "atom": "Al2", "which": "the Al whose bonds the defect changes most, or one of several such, which is on or near a site of its own, 1.8 Å from the nearest part of the defect", "neighbours_in_r²SCAN": "3 N at 1.97 to 1.98 Å", "Bader_charge_in_r²SCAN_e": 1.48, "against": "the line of Al in the perfect crystal", "shift_eV": {"r²SCAN": -2.1, "HSE06": -2.05, "PBEsol": -1.94}, "agreement_between_methods": "The three methods agree on the sign. They span 0.16 eV, or 8% of their mean size.", "parts_in_r²SCAN_eV": {"initial_state": -1.52, "screening": -0.58}, "alignment_and_images_included_in_r²SCAN_eV": -0.75, "reference_sites_in_r²SCAN": [{"neighbours": "4 N at 1.89 to 1.90 Å", "Bader_charge_e": 2.4}]}], "structure_in_r²SCAN": {"shape": "One Hf lies on a 4-fold site of Al, with 4 N at 2.13 to 2.94 Å and 3 Al at 2.70 to 2.76 Å. A 4-fold site of N is empty, 1.63 Å from the Hf.", "largest_force_eV_per_Å": 0.03, "triplet_above_the_closed_shell_at_this_structure_and_k_point_eV": 0.99, "nearest_and_most_shifted_atoms": {"columns": "atom, x, y and z (Å from the defect's middle), Bader charge (e), and initial-state shift (eV; Al 2p, Hf 4f and N 1s) from its own site in the perfect crystal, or for one of the defect's own atoms from its reference", "rows": ["Hf1 -0.680 0.391 0.213 +1.17 -3.06", "Al2 2.069 0.527 0.396 +1.48 -1.52", "Al3 0.579 -2.060 0.397 +1.48 -1.50", "Al4 0.667 -0.383 -2.001 +1.48 -1.46", "N5 -0.854 2.464 -0.258 -2.27 -0.99", "N6 -2.571 -0.485 -0.259 -2.27 -0.99", "N7 -0.903 0.522 2.375 -2.28 -1.04", "Al8 0.708 -0.408 2.696 +2.38 -1.08", "N9 -0.930 0.536 -2.708 -2.42 -0.76", "N10 3.728 -0.368 -0.204 -2.40 -0.82", "Al11 -0.853 2.332 -2.132 +2.40 -0.83", "Al12 -2.450 -0.424 -2.132 +2.39 -0.82", "N13 2.186 -3.054 -0.204 -2.40 -0.82", "N14 2.243 0.503 -2.745 -2.42 -1.02", "N15 0.690 -2.194 -2.743 -2.42 -1.02", "Al16 -2.428 -2.234 0.370 +2.39 -0.91", "N17 2.318 0.552 2.362 -2.43 -1.32", "N18 0.680 -2.285 2.362 -2.43 -1.32", "N19 2.308 2.389 -0.203 -2.42 -1.27", "N20 -0.921 -3.187 -0.201 -2.42 -1.26"]}, "references": {"Hf_Al(+1)": "One Hf lies on a 4-fold site of Al, with 5 N at 2.02 to 2.92 Å."}, "primitive_cell_Å": ["3.1071 0.0000 0.0000", "-1.5536 2.6908 0.0000", "0.0000 0.0000 4.9789"], "supercell_matrix": [[-4, 0, 0], [1, -2, 2], [2, 5, 0]], "nearest_image_Å": 12.4}, "run_times": ["r²SCAN relaxation in VASP, with core levels and a triplet's single point, 2 runs (159 to 160 atoms): 500 to 933 s each on 16 vCPUs (AMD EPYC, Intel Xeon).", "r²SCAN relaxation of the perfect cell in VASP, with core levels (160 atoms): 205 s on 16 vCPUs (AMD EPYC).", "r²SCAN single point in VASP, and its Bader charges in critic2, 3 runs (159 to 160 atoms): 183 to 245 s each on 16 vCPUs (AMD EPYC).", "r²SCAN single points without a core hole and with each, in VASP, from a semilocal warm-up, 4 runs (159 to 160 atoms): 252 to 549 s each on 16 vCPUs (AMD EPYC, Intel Xeon).", "HSE06 single point without a core hole, in VASP, from a semilocal warm-up, 3 runs (159 to 160 atoms): 627 to 761 s each on 16 vCPUs (AMD EPYC, Intel Xeon).", "HSE06 single point with a core hole, in VASP, from a semilocal warm-up, 6 runs (159 to 160 atoms): 383 to 760 s each on 16 vCPUs (AMD EPYC, Intel Xeon).", "PBEsol single points without a core hole and with each, in VASP, from a semilocal warm-up, 4 runs (159 to 160 atoms): 89 to 329 s each on 16 vCPUs (AMD EPYC, Intel Xeon).", "PBEsol single point without a core hole, in VASP, from a semilocal warm-up (160 atoms): 59 s on 16 vCPUs (Intel Xeon)."]}